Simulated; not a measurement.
{"formula": "K5ZnO2Te", "space_group": "P4/mmm", "property": "magnetic ground state among collinear orders", "method": {"name": "r²SCAN+rVV10", "program": "dft", "known_error": "On metals with no moment on V to Ni or in an f shell in our tests, it told rightly whether a magnet has a net moment or is an antiferromagnet in 4 of 7, gave moments to 7 of 18 that have no magnetic order, and made weak magnets' moments several times too large. Its competing phases and elements may have used any of our builds. Put on one zero, their energies agreed within 0.13 meV per atom in nine of ten, but about one magnetic run in fifty ended in another state."}, "notes": ["The moments are spins alone, and a site's is that within a sphere whose radius is about 0.4 of its atom's shortest bond.", "The values with spin–orbit coupling rest on a further run, with no atom moved and the spins started along c. All the others leave it out.", "r²SCAN+rVV10 can give a metal moments that are too large, or that the real one lacks, and can choose the wrong order."], "caution": "Some of these results are doubtful; see the notes after them.", "structure": {"cell": {"a": 5.362, "c": 9.095}, "sites": [["K", "1a", 0, 0, 0], ["K", "4i", 0, 0.5, 0.2658], ["Zn", "1b", 0, 0, 0.5], ["O", "2g", 0, 0, 0.3046], ["Te", "1c", 0.5, 0.5, 0]], "relaxed_in": "r²SCAN+rVV10", "starting_structure": "a calculated one from the Alexandria database"}, "values": {"magnetic_order": "ferromagnetic", "kind_of_order_is_decided_in_this_method": false, "net_moment_μB_per_formula_unit": 0.84, "magnetisation_T": 0.037, "site_moments_μB": {"O": 0.04}, "spin_polarisation_at_fermi_level_percent": -6, "with_spin_orbit": {"net_spin_moment_μB_per_formula_unit": 0.9}, "without_it_on_the_same_k_points": {"net_spin_moment_μB_per_formula_unit": 0.9}, "list_of_orders": [{"order": "parallel spins", "energy_meV_per_magnetic_atom": 0}, {"order": "no moments", "energy_meV_per_magnetic_atom": 26}]}, "ground_state": {"method": "r²SCAN+rVV10", "program": "dft", "energy_above_hull_meV_per_atom": 22}, "notes_on_the_results": {"notes": ["By their coarse meshes of k-points, the list's energies can be several meV off.", "The polarisation is averaged over about 0.1 eV, and is negative since it favours the minority spin.", "The magnetic order is undecided, since no order with opposed spins was tried. The values are for parallel spins.", "This is the lowest state found from two collinear starts. The list's distances and energies, per O or Te atom, are from rougher runs with fewer k-points, on the structure relaxed from parallel spins. With the two compared states relaxed and with the full k-points, the best other state lies 27 meV per O or Te atom higher. Most of the moment lies outside the spheres of the atoms that count as magnetic, so these energies aren't couplings between those atoms' spins."]}}